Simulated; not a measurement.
{"formula": "CsCo2S2", "space_group": "I4/mmm", "property": "magnetic moments under pressure", "method": {"name": "r²SCAN, from cells of slightly less and more volume with the shape and atoms relaxed, at 0 K", "program": "dft", "known_error": "In our tests of r²SCAN on three strongly magnetic metals, the net moment's fall with pressure was within 12% of the measured one in two of them, but three times too small in YFe₂, and in 29 crystals whose d ln m/d ln V was 1 or more, another meta-GGA found no magnetic order in half, and typically differed by a factor of two in the rest."}, "notes": ["The remaining notes are on the crystal's structure and ground state.", "r²SCAN can give a metal moments that are too large, or that the real one lacks, and can choose the wrong order.", "r²SCAN puts the magnetic metals Cr, Fe and Co too low in energy beside many of their compounds, so this crystal's energy above the hull may be too high."], "caution": "The crystal's structure or ground state is in some doubt; see the notes after the results.", "structure": {"cell": {"a": 3.752, "c": 14.771}, "sites": [["Cs", "2a", 0, 0, 0], ["Co", "4d", 0, 0.5, 0.25], ["S", "4e", 0, 0, 0.3442]], "relaxed_in": "r²SCAN", "starting_structure": "a calculated one from the Materials Project"}, "values": {"log_moment_slope_with_log_volume": -0.03, "hydrostatic_bulk_modulus_GPa": 48.8}, "ground_state": {"method": "r²SCAN", "program": "dft", "energy_above_hull_meV_per_atom": 46, "magnetic_order": "antiferromagnetic", "kind_of_order_is_decided_in_this_method": false}, "notes_on_the_results": {"notes": ["With 2% less and more volume (steps of 0.02 in ln V), and the shape and atoms relaxed, in the same magnetic order, the pressure changes by +1.03 and −0.92 GPa, which is a bulk modulus of 48.8 GPa. Each 1% of volume changes a by 0.31% and c by 0.38%.", "The integral of the spin density's size, which is 1.05 μB per atom, changes by +0.06% when squeezed and by −0.08% when stretched, so d ln m/d ln V is −0.03.", "The remaining notes are on the crystal's structure and ground state.", "The magnetic order is undecided, since the lowest states are too close to rank with confidence.", "The Co ions lie on a symmetry axis and, by a rough count from the net moment, may have their d level partly filled, and no run started from a Jahn–Teller distortion that alternates from ion to ion. So r²SCAN could have missed a gap that needs such a distortion, or an order of the orbitals or charges."]}, "run_times": {"this_property": ["r²SCAN relaxation in a fixed cell, 5 runs (10 atoms, 484 k-points, spin-polarised): from 13 s (1 step) to 19 s (3 steps) on 16 vCPUs (AMD EPYC), summing to 82 s."]}}